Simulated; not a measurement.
{"formula": "NaUO3", "space_group": "Pnma", "property": "magnetic ground state among collinear orders", "method": {"name": "r²SCAN+U (U = 1 eV on uranium)", "program": "dft", "known_error": "On oxides and halides of Ce and uranium we have tested it on only two measured magnets, which are too few to give its error."}, "notes": ["The moments are spins alone, and a site's is that within a sphere whose radius is about 0.4 of its atom's shortest bond.", "The values with spin–orbit coupling rest on a further run, with no atom moved and the spins started along c. All the others leave it out.", "The moments on uranium are the spins alone, without the orbital moment, which opposes the spin and is usually as large or larger. The real moments on uranium, and their order, may be quite different, or they may vanish.", "In our tests on UO₂, CeO₂ and CeF₃, the gap in r²SCAN+U was about 1 to 3 eV too narrow (against the measured gaps in Chen and Kaltsoyannis, J. Phys. Chem. C 126, 11426, 2022; Lukens et al., Chemical Science, 2023; and Itoh et al., Journal of Luminescence, 2009).", "With spin–orbit coupling a gap in r²SCAN+U is usually too narrow, so it needn't be nearer the real one than the gap without."], "caution": "Some of these results are doubtful; see the notes after them.", "values": {"magnetic_order": "antiferromagnetic", "kind_of_order_is_decided_in_this_method": true, "net_moment_μB_per_formula_unit": 0.0, "site_moments_μB": {"U": [0.92, -0.92]}, "with_spin_orbit": {"sizes_of_spin_moments_μB": {"U": 0.86}}, "without_it_on_the_same_k_points": {"sizes_of_spin_moments_μB": {"U": 0.92}}, "list_of_orders": [{"order": "the ground state's order (spins opposed in all of the U–U pairs at 4.13 Å, none at 5.76 Å and none at 5.85 Å)", "energy_meV_per_magnetic_atom": -10.6}, {"order": "spins opposed in 5/6 of the U–U pairs at 4.13 Å, none at 5.76 Å and half at 5.85 Å", "energy_meV_per_magnetic_atom": -8.8}, {"order": "spins opposed in 2/3 of the U–U pairs at 4.13 Å, none at 5.76 Å and all at 5.85 Å", "energy_meV_per_magnetic_atom": -7.1}, {"order": "spins opposed in 2/3 of the U–U pairs at 4.13 Å, none at 5.76 Å and half at 5.85 Å", "energy_meV_per_magnetic_atom": -7.0}, {"order": "parallel spins", "energy_meV_per_magnetic_atom": 0}]}, "structure": {"cell": {"a": 5.914, "b": 8.281, "c": 5.765}, "sites": [["Na", "4c", 0.0353, 0.25, 0.4933], ["U", "4a", 0, 0, 0], ["O", "4c", 0.4641, 0.25, 0.5998], ["O", "8d", 0.1986, 0.5522, 0.6958]], "relaxed_in": "r²SCAN+U (U = 1 eV on uranium)", "starting_structure": "a measured one from the Crystallography Open Database"}, "measured": ["The measured magnetic order is antiferromagnetic, in a G-type pattern, by neutron diffraction, on a powder (Berghe et al., Journal of Solid State Chemistry, 2004).", "The measured ordered moment of its U atoms is about 0.2 μB, at a low temperature, by neutron diffraction, on a powder (Berghe et al., Journal of Solid State Chemistry, 2004). In U the orbital moment opposes the spin and is often the larger, so the measured moment can't be compared with a calculated spin, and any nearness of the two is chance.", "A real order can be non-collinear, or repeat over a longer distance than any of the few arrangements that are calculated.", "An ordered moment that is measured by neutrons includes the orbital part, and in an antiferromagnet is lowered by zero-point fluctuations of the spins, while a calculated one is the spin within a sphere."], "ground_state": {"method": "r²SCAN+U", "program": "dft", "energy_above_hull_meV_per_atom": 0}, "notes_on_the_results": {"notes": ["By their coarse meshes of k-points, the list's energies can be several meV off.", "Spins are opposed in all of the U–U pairs at 4.13 Å and in none at 5.76 Å. The spins form alternating (110) layers, 2.4 Å apart. The pairs that O bridges at over 140° are U–O–U at 4.13 Å (147°), all opposed.", "This is the lowest state found from 18 collinear starts. The list's distances and energies, per U, are from rougher runs with fewer k-points, on the structure relaxed from parallel spins. With the full k-points, and relaxed only where that promised a gain, this state lies 10.6 meV per U below parallel spins. Relaxing this order promised next to no gain, so its structure is the one to which the parallel start relaxed. The list leaves out further states, from −7.0 up.", "The electrons with a U may settle in several states, and this is the lowest that a search found in this cell."]}}